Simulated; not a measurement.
{"formula": "CuAmS2", "space_group": "P2_1/c", "property": "relaxed structure and formation energy", "method": {"name": "r²SCAN", "program": "dft", "known_error": "On compounds of Pa to Cm in our tests, with or without rVV10, it missed over 50 measured formation enthalpies by 0.07 to 0.08 eV per atom and 147 volumes by 2.2% on average."}, "notes": ["DFT took every step of the relaxation. No distortion of lower symmetry was looked for, except any that an order of spins or orbitals brings, so the crystal may be unstable against one.", "The values with spin–orbit coupling rest on a further run, with no atom moved and the spins started along c. All the others leave it out. With Pa to Cm we haven't tested the coupling's effect on the formation energy against measurement, and it can differ much between functionals and between programs.", "The hull is built from a list of measured and predicted phases of these elements, in the same method. Most of those were relaxed by a learned potential and then loosely by DFT, which in a few left the potential's cell as it was.", "In our tests the cohesive energies of 22 transition metals missed by 0.4 eV per atom on average, and a compound carries its elements' errors in proportion.", "In our tests the cohesive energies of Th to Cm missed by up to 1 eV per atom.", "The density takes Am's mass number as 243.", "The states at the Fermi level are averaged over about 0.1 eV.", "A label such as S1 counts that element's sites, in the structure's order.", "Nearly all the compounds of Am from which the hull is built are copies of like elements' compounds, so a missing competing phase is likelier than usual.", "A partly filled 5f shell has several states in r²SCAN, and a calculation can end in one that is up to 0.1 eV per atom above the lowest, with another gap and another ranking of the magnetic orders. In our tests against measurement, r²SCAN bound trivalent americium too weakly, by about 0.8 eV for each Am atom, and tetravalent by 0.4. So it can make americium divalent where it really isn't.", "The moments on americium are the spins alone, without the orbital moment. In trivalent americium, the usual kind, the orbital moment cancels the spin, so americium may really have no moment.", "Americium has no stable isotope, so this crystal is radioactive.", "r²SCAN puts the filled 5f levels of americium too high and the empty ones too low, which can close a gap, and then makes its magnetic order unreliable.", "r²SCAN can give a metal moments that are too large, or that the real one lacks, and can choose the wrong order."], "caution": "Some of these results are doubtful; see the notes after them.", "structure": {"cell": {"a": 6.539, "b": 7.078, "c": 6.785, "beta": 98.17}, "sites": [["Cu", "4e", 0.0817, 0.1604, 0.0527], ["Am", "4e", 0.3076, 0.5588, 0.1899], ["S", "4e", 0.0822, 0.6156, 0.7761], ["S", "4e", 0.4144, 0.2272, 0.0036]], "relaxed_in": "r²SCAN", "before_relaxation": {"source": "a guess, made by putting other elements into another crystal's structure, with its cell estimated from like compounds, by learned potentials and a fit to DFT's volumes", "space_group": "P2_1/c", "cell": {"a": 6.449, "b": 7.129, "c": 6.85, "beta": 97.37}, "sites": [["Cu", "4e", 0.0764, 0.161, 0.0508], ["Am", "4e", 0.3089, 0.5502, 0.1992], ["S", "4e", 0.089, 0.6146, 0.7774], ["S", "4e", 0.4172, 0.226, 0.002]]}}, "values": {"formation_energy_eV_per_atom": -1.374, "energy_above_hull_meV_per_atom": 0, "cohesive_energy_eV_per_atom": 4.4, "band_gap_eV": 0.0, "states_at_fermi_level_per_eV_per_atom": 0.6, "unenhanced_sommerfeld_coefficient_mJ_per_K2_per_mol_of_atoms": 1.42, "density_g_per_cm3": 7.92, "volume_Å3_per_atom": 19.43, "magnetic_order": "ferromagnetic", "kind_of_order_is_decided_in_this_method": true, "net_moment_μB_per_formula_unit": 6.0, "formation_energy_with_spin_orbit_eV_per_atom": -1.4, "band_gap_with_spin_orbit_eV": 0.0, "states_at_fermi_level_with_spin_orbit_per_eV_per_atom": 0.79, "dimensions_of_bonding": 3, "is_polar": false, "nearest_neighbours_Å": {"Cu–S": 2.3, "Am–S": 2.8}, "neighbours": {"Cu": "4 S at 2.30 to 2.47 Å and 1 Cu at 2.57 Å [CuS₄ tetrahedron, angles 101 to 117°]", "Am": "7 S at 2.80 to 3.01 Å", "S1": "3 Cu (1 at 2.32, 1 at 2.35 and 1 at 2.47 Å) and 3 Am (1 at 2.84, 1 at 2.87 and 1 at 3.01 Å)", "S2": "1 Cu at 2.30 Å and 4 Am at 2.80 to 2.95 Å"}, "shortest_distances_of_other_pairs_Å": {"Cu–Am": 3.26, "Am–Am": 3.94}, "lowest_mixture_of_other_formulas": [{"formula": "Am3S4", "space_group": "I-43d", "share_of_atoms": 0.438, "formation_energy_eV_per_atom": -2.149, "structure_is_by_analogy": true}, {"formula": "Cu3AmS3", "space_group": "R-3", "share_of_atoms": 0.438, "formation_energy_eV_per_atom": -0.892, "structure_is_by_analogy": true}, {"formula": "CuS", "space_group": "R-3m", "share_of_atoms": 0.125, "formation_energy_eV_per_atom": -0.293, "structure_is_from": "our own calculations"}], "energy_above_that_mixture_meV_per_atom": -7}, "notes_on_the_results": {"notes": ["Through its 4 S, Cu shares edges with 1 Cu and 4 Am, and corners with 4 Cu (Cu–S–Cu 102 to 153°) and 5 Am. Through its 7 S, Am shares edges with 4 Cu and 7 Am, and corners with 5 Cu and 4 Am.", "The formation energy is relative to fcc Cu, distorted double hcp Am (antiferromagnetic in r²SCAN, unlike the real metal) and orthorhombic S₈.", "The CuS in the mixture lies 8 meV per atom below a measured form, which is in space group P6_3/mmc (COD 9009723).", "Another structure of this formula, one built by analogy with a form of YCuS₂, in space group Pnma, lies 29 meV per atom above the crystal.", "The relaxed crystal is itself among the listed phases, one built by analogy with a form of SmCuS₂.", "Spin–orbit coupling's change in the states at the Fermi level is so large that it may come from a sharp peak in the density of states, and is then unreliable."]}, "run_times": {"relaxation_and_ground_state": ["r²SCAN single point (16 atoms, 36 k-points, spin-polarised): 2.2 min on 4 vCPUs (Intel Xeon).", "r²SCAN single point, 19 runs (spin-polarised): from 51 s (32 atoms, 72 k-points, light settings) to 4.0 min (64 atoms, 42 k-points, light settings) on 16 vCPUs (Intel Xeon), summing to 37 min.", "r²SCAN relaxation, 2 runs (spin-polarised, 7 steps): 5.2 min (16 atoms, 126 k-points) and 9.8 min (32 atoms, 72 k-points) on 16 vCPUs (Intel Xeon).", "r²SCAN single point with band energies, 2 runs (16 atoms, 300 k-points, spin-polarised): 4.1 min (bands at 5 k-points) and 4.8 min (bands at 232 k-points) on 16 vCPUs (Intel Xeon).", "r²SCAN single point with density of states (16 atoms, 60 k-points, 480-point k-mesh for the density of states, spin-polarised): 80 s on 16 vCPUs (Intel Xeon).", "r²SCAN+SOC single point with density of states (16 atoms, 60 k-points, 480-point k-mesh for the density of states): 13 min on 16 vCPUs (Intel Xeon).", "Together these used 20 vCPU-hours."]}}